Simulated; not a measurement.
{"formula": "Sr2SnBi2", "space_group": "Immm", "property": "relaxed structure and formation energy", "method": {"name": "r²SCAN+rVV10", "program": "dft"}, "notes": ["A learned potential took the relaxation's first steps, and DFT finished it. No distortion of lower symmetry was looked for, except any that an order of spins or orbitals brings, so the crystal may be unstable against one.", "The values with spin–orbit coupling rest on a further run, with no atom moved. All the others leave it out.", "The hull is built from a list of measured and predicted phases of these elements, in the same method. Most of those were relaxed by a learned potential and then loosely by DFT, which in a few left the potential's cell as it was.", "Without spin–orbit coupling, which lowers free atoms of Tl, Pb, Bi and Po, the cohesive energy is too high.", "The states at the Fermi level are averaged over about 0.1 eV.", "The formation energy is relative to fcc Sr (ferromagnetic in r²SCAN+rVV10, unlike the real metal; the moments lower that metal by about 8 meV per Sr atom), grey Sn and rhombohedral Bi.", "Our list of phases has no other structure of this formula, so none was compared."], "structure": {"cell": {"a": 4.606, "b": 7.674, "c": 9.667}, "sites": [["Sr", "4i", 0, 0, 0.2797], ["Sn", "2b", 0, 0.5, 0.5], ["Bi", "4g", 0, 0.2924, 0]], "relaxed_in": "r²SCAN+rVV10", "before_relaxation": {"source": "a calculated one from the Alexandria database", "space_group": "Immm", "cell": {"a": 4.648, "b": 7.788, "c": 9.767}, "sites": [["Sr", "4i", 0, 0, 0.2797], ["Sn", "2b", 0, 0.5, 0.5], ["Bi", "4g", 0, 0.2915, 0]]}}, "values": {"formation_energy_eV_per_atom": -0.781, "energy_above_hull_meV_per_atom": 39, "cohesive_energy_eV_per_atom": 3.27, "band_gap_eV": 0.0, "states_at_fermi_level_per_eV_per_atom": 0.37, "unenhanced_sommerfeld_coefficient_mJ_per_K2_per_mol_of_atoms": 0.87, "density_g_per_cm3": 6.92, "volume_Å3_per_atom": 34.17, "magnetic_order": "none", "formation_energy_with_spin_orbit_eV_per_atom": -0.778, "band_gap_with_spin_orbit_eV": 0.0, "states_at_fermi_level_with_spin_orbit_per_eV_per_atom": 0.4, "dimensions_of_bonding": 3, "is_polar": false, "nearest_neighbours_Å": {"Bi–Bi": 3.19, "Sn–Bi": 3.22, "Sr–Bi": 3.51}, "neighbours": {"Sr": "6 Bi (2 at 3.51 and 4 at 3.52 Å) and 2 Sn at 3.55 Å", "Sn": "4 Bi at 3.22 Å and 4 Sr at 3.55 Å", "Bi": "1 Bi at 3.19 Å, 2 Sn at 3.22 Å and 6 Sr (2 at 3.51 and 4 at 3.52 Å)"}, "lowest_mixture_of_other_formulas": [{"formula": "Sr2Bi3", "space_group": "Pnna", "share_of_atoms": 0.519, "formation_energy_eV_per_atom": -0.855, "structure_is_from": "the Materials Project"}, {"formula": "Sr3Sn4Bi", "space_group": "I4/mcm", "share_of_atoms": 0.4, "formation_energy_eV_per_atom": -0.726, "structure_is_from": "the Materials Project"}, {"formula": "Sr11Bi10", "space_group": "I4/mmm", "share_of_atoms": 0.081, "formation_energy_eV_per_atom": -1.06, "structure_is_from": "the Materials Project"}], "energy_above_that_mixture_meV_per_atom": 39}, "notes_on_the_results": {"notes": ["The relaxed crystal is itself among the listed phases, one from Alexandria.", "No lower state came from starting with parallel or opposed spins."], "on_the_method": {"known_error": "On compounds with a large volume per atom in our tests, it missed measured formation enthalpies by 0.06 eV per atom and volumes by 1.7% on average. Its competing phases and elements may have used any of our builds. Put on one zero, their energies agreed within 0.13 meV per atom in nine of ten, but about one magnetic run in fifty ended in another state."}}, "run_times": {"relaxation_and_ground_state": ["The learned potential PET-MAD, first guess at the structure, which DFT may not use (5 atoms): 14 s on 4 vCPUs (AMD EPYC).", "r²SCAN+rVV10 single point, 6 runs (5 atoms): from 7 s (256 k-points, light settings) to 27 s (540 k-points) on 4 vCPUs, summing to 79 s.", "r²SCAN+rVV10 single point, 3 runs (10 atoms, spin-polarised, light settings): from 5 s (96 k-points) to 10 s (128 k-points) on 16 vCPUs (AMD EPYC), summing to 21 s.", "r²SCAN+rVV10 relaxation, 2 runs (5 atoms): 9 s (256 k-points, 6 steps) and 10 s (540 k-points, 5 steps) on 16 vCPUs (AMD EPYC).", "r²SCAN+rVV10 single point with band energies (5 atoms, 288 k-points, bands at 228 k-points): 10 s on 16 vCPUs (AMD EPYC).", "r²SCAN+rVV10 single point with density of states (5 atoms, 135 k-points, 1,080-point k-mesh for the density of states): 10 s on 16 vCPUs (Intel Xeon).", "r²SCAN+rVV10+SOC single point with density of states (5 atoms, 135 k-points, 1,080-point k-mesh for the density of states): 20 s on 16 vCPUs (AMD EPYC).", "Together these used 28 vCPU-minutes."]}}